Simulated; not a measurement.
{"formula": "NaPrTe2", "space_group": "Fd-3m", "property": "infrared spectrum", "method": {"name": "r²SCAN+rVV10, from the harmonic vibrations at Γ and the Born charges, with the response to a field in r²SCAN", "program": "our DFT code", "known_error": "In our tests of r²SCAN on 200 measured infrared and Raman lines of 41 crystals, half of the frequencies were within 1.6% and nine in ten within 7%, soft ones worst, but no intensity was compared with a measurement; none of those tests used our PAW files with 4f in the core."}, "notes": ["By symmetry, the optical modes are A1g + Eg + 2T2g, seen in Raman spectra alone; 5T1u, seen in infrared spectra alone; and 3A2u + 3Eu + T1g + 3T2u, seen in neither.", "Only a few kinds of bond are examined in naming a mode's motion, so it may also stretch others.", "The lines are at their harmonic, transverse frequencies. Stability away from Γ wasn't calculated. Intensities are areas, averaged over directions and for a mole of the formula as it's written. A relative one has the largest as 100, and is null where symmetry forbids the line. Only the main shares of the kinetic energy are given.", "The values leave out spin–orbit coupling.", "The remaining notes are on the crystal's structure and ground state.", "Pr is calculated as trivalent, with its 4f electrons held in the core, so their moment and levels are left out. Its PAW file is pslibrary's, regenerated with an added f projector that was set by agreement with VASP.", "The gap in r²SCAN+rVV10 is typically 20 to 30% too narrow, by our tests.", "With spin–orbit coupling a gap in r²SCAN+rVV10 is usually too narrow, so it needn't be nearer the real one than the gap without.", "The ground state's values with spin–orbit coupling are our DFT code's without it, plus the changes that VASP finds in r²SCAN, since our DFT code can't add it with our PAW files that hold 4f electrons in the core."], "caution": "The crystal's structure or ground state is in some doubt; see the notes after the results.", "values": {"infrared_active_lines": 5, "strongest_line_cm-1": 126, "its_intensity_km_per_mol": 375, "total_intensity_km_per_mol": 899, "highest_polar_longitudinal_frequency_cm-1": 177, "lines": [{"frequency_cm-1": 42, "symmetry": "T2u", "relative_intensity": null, "raman_active": false, "kinetic_energy": "Te 51%, Pr 46%"}, {"frequency_cm-1": 55, "symmetry": "T1u", "relative_intensity": 0, "raman_active": false, "kinetic_energy": "Te 64%, Pr 26%"}, {"frequency_cm-1": 64, "symmetry": "Eu", "relative_intensity": null, "raman_active": false, "kinetic_energy": "Pr 56%, Te 43%"}, {"frequency_cm-1": 76, "symmetry": "A2u", "relative_intensity": null, "raman_active": false, "kinetic_energy": "Te 62%, Pr 23%, Na 15%"}, {"frequency_cm-1": 93, "symmetry": "T1g", "relative_intensity": null, "raman_active": false, "kinetic_energy": "Te 100%"}, {"frequency_cm-1": 94, "symmetry": "Eg", "relative_intensity": null, "raman_active": true, "kinetic_energy": "Te 100%"}, {"frequency_cm-1": 95, "symmetry": "T2g", "relative_intensity": null, "raman_active": true, "kinetic_energy": "Te 100%"}, {"frequency_cm-1": 96, "symmetry": "T1u", "relative_intensity": 76, "raman_active": false, "kinetic_energy": "Pr 65%, Te 18%, Na 17%", "motion": "stretches Pr–Te"}, {"frequency_cm-1": 102, "symmetry": "T2u", "relative_intensity": null, "raman_active": false, "kinetic_energy": "Pr 49%, Te 31%, Na 20%", "motion": "stretches Pr–Te"}, {"frequency_cm-1": 109, "symmetry": "Eu", "relative_intensity": null, "raman_active": false, "kinetic_energy": "Pr 36%, Te 33%, Na 31%", "motion": "stretches Pr–Te"}, {"frequency_cm-1": 116, "symmetry": "A1g", "relative_intensity": null, "raman_active": true, "kinetic_energy": "Te 100%"}, {"frequency_cm-1": 117, "symmetry": "T2g", "relative_intensity": null, "raman_active": true, "kinetic_energy": "Te 100%"}, {"frequency_cm-1": 126, "symmetry": "T1u", "relative_intensity": 100, "raman_active": false, "kinetic_energy": "Na 75%, Te 20%", "motion": "stretches Na–Te"}, {"frequency_cm-1": 131, "symmetry": "T1u", "relative_intensity": 63, "raman_active": false, "kinetic_energy": "Na 50%, Te 30%, Pr 20%", "motion": "stretches Na–Te"}, {"frequency_cm-1": 133, "symmetry": "T2u", "relative_intensity": null, "raman_active": false, "kinetic_energy": "Na 77%, Te 18%", "motion": "stretches Na–Te"}, {"frequency_cm-1": 135, "symmetry": "A2u", "relative_intensity": null, "raman_active": false, "kinetic_energy": "Na 54%, Te 34%", "motion": "stretches Na–Te"}, {"frequency_cm-1": 138, "symmetry": "Eu", "relative_intensity": null, "raman_active": false, "kinetic_energy": "Na 67%, Te 25%", "motion": "stretches Na–Te"}, {"frequency_cm-1": 162, "symmetry": "T1u", "relative_intensity": 1, "raman_active": false, "kinetic_energy": "Pr 52%, Na 42%", "motion": "stretches Pr–Te and Na–Te"}, {"frequency_cm-1": 165, "symmetry": "A2u", "relative_intensity": null, "raman_active": false, "kinetic_energy": "Pr 65%, Na 31%", "motion": "stretches Pr–Te"}]}, "structure": {"origin_choice": 2, "cell": {"a": 12.869}, "sites": [["Na", "16c", 0, 0, 0], ["Pr", "16d", 0.5, 0.5, 0.5], ["Te", "32e", 0.2516, 0.2516, 0.2516]], "relaxed_in": "r²SCAN+rVV10", "starting_structure": "a measured one from the Crystallography Open Database"}, "ground_state": {"method": "r²SCAN+rVV10", "program": "our DFT code", "energy_above_hull_meV_per_atom": 0, "magnetic_order_without_4f_moments": "none"}, "notes_on_the_results": {"notes": ["The Born charges, as means over directions and each element's atoms, are 1.35 for Na, 3.83 for Pr and −2.59 for Te. A line's dipole needn't follow from the mean Born charges, since their principal values run from 0.97 to 1.55 for Na, from 2.90 to 5.69 for Pr and from −2.89 to −1.99 for Te. A flat surface's strongest phonon polariton, at which the permittivity is −1, lies at 171 cm⁻¹.", "The remaining notes are on the crystal's structure and ground state.", "The ground state's band edges weren't searched for again with spin–orbit coupling, so its gap with that may be too wide."]}, "run_times": {"this_property": ["Our DFT code, r²SCAN+rVV10 finite-difference Γ-point phonons with their ground state (16 atoms, 4×4×4 k-mesh): 8.7 min on 16 vCPUs (AMD EPYC).", "Our DFT code, r²SCAN DFPT permittivity and Born charges with their ground state (16 atoms, 4×4×4 k-mesh, 6×6×6 k-mesh for the field's response in a reduced basis): 5.9 min on 16 vCPUs (AMD EPYC).", "Together these used 3.9 vCPU-hours."]}}